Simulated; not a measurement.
{"formula": "Ca2Pd4SnGe3", "space_group": "P-4m2", "property": "optical response and colour of a metal", "method": {"name": "r²SCAN", "program": "dft", "known_error": "In our tests on 21 metals, its reflectance near 633 nm missed the measured one by 4 percentage points in the median, but by 19 to 28 in copper, TiN and AuAl₂, and in an earlier test by 38 in VN."}, "notes": ["The spectrum is that of independent particles, without local fields or spin–orbit coupling. The free electrons' damping isn't calculated, but taken as 0.1 eV. The transitions between bands are smeared by 0.1 eV, and their lifetimes, which would smooth peaks and dips, are left out.", "A reflectance is a flat surface's at normal incidence, and the colour is that of its mirror reflection in daylight. They and ε are means over polarisations. The film is free-standing and has that mean ε, and the sunlight is AM1.5G. The sphere is far smaller than the wavelength, and a value for a range is a mean over photon energy.", "The lowest plasmon is taken as the first energy at which ε₁ rises through zero with an ε₂ under 2, or under 5 if that zero is sharp. The strongest peak of energy loss can lie far higher. Over 8 eV ε₁ often grazes zero, so the plasmon can be many eV wide, and another zero could have counted. Its energy hasn't been tested against measurement."], "structure": {"cell": {"a": 4.302, "c": 10.575}, "sites": [["Ca", "2g", 0, 0.5, 0.2417], ["Pd", "1a", 0, 0, 0], ["Pd", "1b", 0.5, 0.5, 0], ["Pd", "2g", 0, 0.5, 0.6462], ["Sn", "1c", 0.5, 0.5, 0.5], ["Ge", "1d", 0, 0, 0.5], ["Ge", "2g", 0, 0.5, 0.8777]], "relaxed_in": "r²SCAN", "starting_structure": "a calculated one from the Alexandria database"}, "values": {"unscreened_plasma_energy_of_free_electrons_eV": 5.03, "least_unscreened_plasma_energy_over_polarisations_eV": 2.75, "polarisation_of_plasmon_and_onset": "across c", "lowest_plasmon_eV": 12.96, "interband_onset_eV": null, "reflectance_percent": {"450 nm": 47, "550 nm": 67, "633 nm": 71, "650 nm": 71}, "permittivity_at_633_nm": {"ε1": -12, "ε2": 11}, "interband_ε2": {"0.5 eV": 56, "0.75 eV": 57, "1 eV": 41, "1.25 eV": 31, "1.5 eV": 19, "2 eV": 10, "3 eV": 4.5, "5 eV": 7.0}, "plasmonic_quality_−ε1/ε2_at_633_nm": 1.1, "colour_CIELAB": {"L*": 85, "a*": -3, "b*": 17, "C*": 18}, "sunlight_absorbed_by_an_opaque_piece_percent": 31, "daylight_through_a_10_nm_film_percent": 42, "width_of_hyperbolic_range_eV": 0.0, "absorption_of_a_small_sphere_in_water_um2_per_um3": {"400 to 700 nm": 36, "700 to 1350 nm": 3.9}, "mean_interband_ε2_from_800_to_2500_nm": 40}, "ground_state": {"method": "r²SCAN", "program": "dft", "energy_above_hull_meV_per_atom": 30, "magnetic_order": "none"}, "notes_on_the_results": {"notes": ["The free electrons' plasma energy is 5.03 eV (5.9 across c and 2.7 along c). The plasmon is given for light polarised across c, where the crystal conducts best. That polarisation's ε₁ first rises through zero at 3.05 eV, but with an ε₂ of 5.2 that is too damped to count as a plasmon. The lowest zero that is sharp, or has little loss, is the plasmon at 12.96 eV. By axis, the lowest plasmons are: none under 8 eV (a zero at 3.05 eV is too damped) across c and 3.08 eV (a zero at 0.26 eV is too damped) along c.", "Up to 8 eV, the mean ε₂ of the transitions between bands has a local peak of 7.3 at 4.7 eV. For light polarised across c, the ε₂ of the transitions between bands is already over 1 at 0.3 eV, the lowest energy that is looked at, so no onset is given. A clear window, in which it stays under 1 just above the plasmon, is looked for only where the plasmon lies under 5 eV.", "At 633 nm, depending on the polarisation, it reflects 72% across c and 69% along c, a contrast of 2 points by the unrounded values.", "Between 0.5 and 5 eV, a small sphere of it in water absorbs with its most prominent peak at 2.77 eV, where its cross-section for each volume is 65 μm² per μm³ and ε is −3.7 + 3.8i for the polarisation that absorbs most. The sphere's plasmon needs ε₁ near −3.5 and a small ε₂.", "From 4.76 eV to 5.27 eV, ε₁ is negative for one polarisation and positive for another, and that is the widest of several such stretches. But to count as hyperbolic it has to be larger in size than ε₂ in both, and no such range is 0.05 eV wide. Within that stretch it comes nearest at 5.00 eV, where ε is 0.30 + 7.0i across c and −0.28 + 7.1i along c."]}, "run_times": {"this_property": ["r²SCAN single point with independent-particle optics (10 atoms, 294 k-points, 147-point k-mesh for the optics, 165 bands, k·p interpolation between the k-points): 2.2 min on 4 vCPUs (AMD EPYC)."]}}